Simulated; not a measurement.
{"formula": "Ag5Se2S", "space_group": "Imm2", "property": "electric field gradients and quadrupole couplings", "method": {"name": "r²SCAN", "program": "dft", "known_error": "In our tests on 74 crystals, 83 quadrupole couplings of various elements lay typically 10% from the measured ones, and within 25% four times in five, though small ones can be far off."}, "notes": ["The gradients are for atoms at rest. Vzz is the tensor's principal value of largest size. A coupling is the size of eQVzz/h, for the isotope's tabulated quadrupole moment Q (Stone, IAEA, INDC(NDS)-0833, 2021). A site's number counts its element's sites in the structure's order."], "caution": "Some of these results are doubtful; see the notes after them.", "structure": {"cell": {"a": 4.429, "b": 12.724, "c": 6.223}, "sites": [["Ag", "2a", 0, 0, 0], ["Ag", "4d", 0, 0.3316, 0.4221], ["Ag", "4d", 0, 0.3319, 0.9092], ["Se", "4d", 0, 0.1528, 0.6682], ["S", "2b", 0, 0.5, 0.6855]], "relaxed_in": "r²SCAN", "starting_structure": "a calculated one from the Alexandria database"}, "values": {"sites": {"Ag1": {"Vzz_1e21_V_per_m2": -8.62, "asymmetry": 0.67}, "Ag2": {"Vzz_1e21_V_per_m2": 0.35, "asymmetry": 0.29}, "Ag3": {"Vzz_1e21_V_per_m2": -2.99, "asymmetry": 0.68}, "Se": {"Vzz_1e21_V_per_m2": -6.06, "asymmetry": 0.14}, "S": {"Vzz_1e21_V_per_m2": 2.73, "asymmetry": 0.99, "isotope": "33S", "quadrupole_coupling_size_MHz": 4.57, "highest_NQR_line_MHz": 2.63}}}, "ground_state": {"method": "r²SCAN", "program": "dft", "energy_above_hull_meV_per_atom": 58, "magnetic_order": "none"}, "notes_on_the_results": {"notes": ["By Löwdin's projections, S's p orbital along the axis of Vzz holds 1.62 electrons, and the two across it 1.66 each on average. These counts move charge from anions to cations, so they compare only between sites with like neighbours, and to about 0.03 electron. In our tests an imbalance of under 0.2 electron followed the gradient poorly.", "At Ag1, Ag2, Ag3 and Se, a coarser mesh of k-points may change the gradient by up to a quarter, or by 0.04 × 10²¹ V/m² where it is small.", "Where the asymmetry is near 1, Vzz's sign and axis say little."]}, "run_times": {"this_property": ["r²SCAN single point with electric field gradients, 2 runs (8 atoms): 18 s (1,080 k-points) and 35 s (2,560 k-points) on 16 vCPUs (AMD EPYC).", "r²SCAN single point (8 atoms, 480 k-points): 41 s on 4 vCPUs (AMD EPYC).", "Together these used 17 vCPU-minutes."]}}